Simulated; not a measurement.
{"series": "Loss of Me from InMeZ2 as a radical, in the gas", "what_changes": "the ligand Z, which stays", "about": "These values are gathered from the members' own records, and the series may have further members that aren't given here. A pair of members is compared in the methods that have both. The methods disagree on it if two put it in opposite orders, each by more than any stated margin, and it's otherwise too close to tell if one is within that margin. Signs are counted likewise. A percentage is null where the mean size is within the margin. Agreement between methods doesn't show that they're right.", "quantities": [{"quantity": "the reaction's enthalpy at 298 K, in kJ/mol", "methods_and_checks": ["Single points, in Gaussian bases, on PBE0-D3(BJ) structures, with shared vibrational and spin–orbit terms. CCSD(T) is in a triple-zeta basis, with MP2's correction to quadruple zeta. A member may never have been made. The check that follows covers only the members that are marked as within it. On 36 measured main-group bond enthalpies (nearly all to H, halogens or alkyls, and none of them to Ga or In), ωB97M-V is off by a mean of 10 kJ/mol (3.1%), and passes the marks that were set beforehand."], "members": [{"member": "InH2Me (Z = H)", "ωB97M-V": 272.5, "PBE0-D3(BJ)": 260.9, "r²SCAN-D4": 244.0, "ωB97M(2)": 273.7, "CCSD(T)": 268.7}, {"member": "InMe3 (Z = Me)", "ωB97M-V": 269.9, "PBE0-D3(BJ)": 256.8, "r²SCAN-D4": 239.1, "ωB97M(2)": 270.3, "CCSD(T)": 265.6}, {"member": "InMeF2 (Z = F)", "ωB97M-V": 270.8, "PBE0-D3(BJ)": 258.5, "r²SCAN-D4": 240.8, "ωB97M(2)": 270.3, "CCSD(T)": 269.3}, {"member": "InMeCl2 (Z = Cl)", "ωB97M-V": 266.8, "PBE0-D3(BJ)": 253.5, "r²SCAN-D4": 237.2, "ωB97M(2)": 268.3, "CCSD(T)": 263.1}, {"member": "InMe(NH2)2 (Z = NH2, amido)", "ωB97M-V": 273.1, "PBE0-D3(BJ)": 257.4, "r²SCAN-D4": 236.0, "ωB97M(2)": 273.3, "CCSD(T)": 268.2}, {"member": "InMe(NMe2)2 (Z = NMe2, dimethylamido)", "note": "The DFT code warned of In(NMe2)2 in CCSD(T) (large singles), so that method's value is less sure.", "ωB97M-V": 270.1, "PBE0-D3(BJ)": 247.4, "r²SCAN-D4": 216.8, "ωB97M(2)": 269.4, "CCSD(T)": 261.9}, {"member": "InMe(OH)2 (Z = OH, hydroxo)", "ωB97M-V": 264.7, "PBE0-D3(BJ)": 250.4, "r²SCAN-D4": 230.7, "ωB97M(2)": 265.2, "CCSD(T)": 262.7}, {"member": "InMe(OMe)2 (Z = OMe, methoxo)", "ωB97M-V": 262.9, "PBE0-D3(BJ)": 245.1, "r²SCAN-D4": 222.3, "ωB97M(2)": 263.4, "CCSD(T)": 261.0}], "agreement": {"margin": 4.0, "all methods": {"on_each_member's_sign": {"agree": 8, "disagree": 0}, "on_each_pair's_order": {"agree": 8, "disagree": 2, "too_close_to_tell": 18}}, "PBE0-D3(BJ) against ωB97M-V": {"on_each_member's_sign": {"agree": 8, "disagree": 0}, "on_each_pair's_order": {"agree": 9, "disagree": 0, "too_close_to_tell": 19}, "mean_difference": -15.1, "mean_absolute_difference_as_percent_of_the_mean_size": 5.6, "mean_absolute_difference_in_changes_between_members_as_percent_of_their_mean_size": 93.0}, "r²SCAN-D4 against ωB97M-V": {"on_each_member's_sign": {"agree": 8, "disagree": 0}, "on_each_pair's_order": {"agree": 9, "disagree": 2, "too_close_to_tell": 17}, "mean_difference": -35.5, "mean_absolute_difference_as_percent_of_the_mean_size": 13.2, "mean_absolute_difference_in_changes_between_members_as_percent_of_their_mean_size": 206.4}, "ωB97M(2) against ωB97M-V": {"on_each_member's_sign": {"agree": 8, "disagree": 0}, "on_each_pair's_order": {"agree": 12, "disagree": 0, "too_close_to_tell": 16}, "mean_difference": 0.387, "mean_absolute_difference_as_percent_of_the_mean_size": 0.3, "mean_absolute_difference_in_changes_between_members_as_percent_of_their_mean_size": 20.3}, "CCSD(T) against ωB97M-V": {"on_each_member's_sign": {"agree": 8, "disagree": 0}, "on_each_pair's_order": {"agree": 9, "disagree": 0, "too_close_to_tell": 19}, "mean_difference": -3.79, "mean_absolute_difference_as_percent_of_the_mean_size": 1.4, "mean_absolute_difference_in_changes_between_members_as_percent_of_their_mean_size": 56.2}}}, {"quantity": "the length of the bond that breaks, in Å", "methods_and_checks": ["Relaxed in PBE0-D3(BJ), in the DFT code. On 33 measured gas-phase bond lengths, PBE0-D3(BJ) is off by a mean of 0.009 Å (0.5%), and passes the marks that were set beforehand."], "members": [{"member": "InH2Me (Z = H)", "PBE0-D3(BJ)": 2.153}, {"member": "InMe3 (Z = Me)", "PBE0-D3(BJ)": 2.166}, {"member": "InMeF2 (Z = F)", "PBE0-D3(BJ)": 2.118}, {"member": "InMeCl2 (Z = Cl)", "PBE0-D3(BJ)": 2.126}, {"member": "InMe(NH2)2 (Z = NH2, amido)", "PBE0-D3(BJ)": 2.139}, {"member": "InMe(NMe2)2 (Z = NMe2, dimethylamido)", "PBE0-D3(BJ)": 2.141}, {"member": "InMe(OH)2 (Z = OH, hydroxo)", "PBE0-D3(BJ)": 2.122}, {"member": "InMe(OMe)2 (Z = OMe, methoxo)", "PBE0-D3(BJ)": 2.123}]}]}